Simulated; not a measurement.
{"material": "ZrO2 with La on 6.25% of the cation sites and Mo on 3.12% of the cation sites, stress-free", "series": ["Fluorite oxides with 2 La on cation sites and 1 Mo on cation sites, in a cell of 32 formula units, stress-free: the host changes", "ZrO2 with 2 X on cation sites and 1 Mo on cation sites, in a cell of 32 formula units, stress-free: the element X changes", "ZrO2 with 2n La on cation sites and n Mo on cation sites, in a cell of 32 formula units, stress-free: the number n changes"], "method": "Plane-wave PAW DFT in our DFT code, with static nuclei, in a neutral periodic cell of 32 formula units, Zr29La2MoO64. Structures were searched with the learned potential PET-MAD, which also proposed the steps, and relaxed on r²SCAN+rVV10's forces at the k-point (¼, ¼, ¼). Values in r²SCAN, PBEsol and LDA are each relaxed again in that functional, on its own lattice, and HSE06's are single points on the r²SCAN+rVV10 structures. Energies, gaps and charges are taken on four k-points that include Γ, after a search for lower electronic states, which also tries spin in the main method, and in the others if the gap is narrow. A gap is between the last filled and the first empty level there, a defect's included. The smooth cutoff is centred at 570 eV, or 510 eV in HSE06. The cell's edges are free and its angles held. The polar phase's long axis is a, its polar and spacer layers alternate along b, and its polar axis is c. Space groups are those of the pure oxides. The starting state was tested for a plateau by relaxing its atoms further, towards 0.001 eV/Å, and then its cell if they moved, and any fall of over 0.5 meV per formula unit was kept. The reversed states and any minimum on a route weren't tested so. The cations are in one fixed quasi-random arrangement. Coordinations are Hoppe's effective ones, with their weighted bond lengths. The dopants' and vacancies' sites aren't searched again in the reversed state, so it can differ in energy. Uniform reversal is a climbing elastic band on which the rows of anions along c are held in step, as is the ions' net shift along a and b. The atoms are otherwise free. A barrier is its top over the starting state. That top wasn't tested for a second unstable direction, so a lower way may lie beside it. The polarisation is half the charge that a reversal moves along c, by Berry phases. Those phases, and the images' and the reversed state's energies, are at (¼, ¼, ¼). The steepest slope is the field along c at which the band's own path would run downhill throughout. Nothing is relaxed in a field, so it only estimates the intrinsic coercive field. Real films switch by nuclei and moving walls, at lower fields. The free path holds no atoms, and its barrier depends on the cell's size. It was searched with PET-MAD, on which its way between the saddles rests. The other methods have only the saddle that is highest in the main one.", "known_errors": ["The checks against measurements give mean differences, for r²SCAN+rVV10 unless another method is named. Our marks were set beforehand. A value's is in brackets, and changes between compositions or stresses have to be within 50% of their size, with 80% going the right way.", "The polarisation by the tetragonal route, against spontaneous ones inferred from Y-doped HfO2 films: 12% off on 3 values (mark 20%). This met our marks.", "That polarisation, against √3 times the remanent one of (111) HfO2 films with Ce, Y or Zr: 2.1 times as large on 5 values (mark 20%); the changes are 46% off; 2 of 2 go the right way. This missed our marks. A remanent value counts only the part of a film that is polar and switches.", "The steepest slope of a uniform reversal's energy against its polarisation, on the route where it's least, against the coercive fields along c of (111) HfO2 films with Ce, Y or Zr: 7.7 times as large on 5 values (mark 50%). This missed our marks. Films switch by nuclei and moving walls.", "Barriers have no measured values. Other dopants weren't checked, nor the effects of vacancies or strain.", "VASP's r²SCAN+rVV10 differs by 4% on 22 barriers (of 74 meV per formula unit on average).", "In undoped crystals, on 24 barriers (of 106 meV per formula unit on average), the differences from the RPA are 5% for r²SCAN+rVV10, 7% for r²SCAN, 5% for PBEsol, 9% for LDA and 12% for HSE06.", "The free path is searched twice, the second time harder, and the lower sound one is kept. ", "Our DFT code warns that the Berry phases' mesh is coarse, but 2×2×4 k-points changed 15 polarisations by 0.3% at most.", "Another quasi-random arrangement of the dopants changed 48 uniform barriers by 11% on average, and 37 meV per formula unit at most."], "doubts": ["Some of these results are doubtful; see the notes after them."], "starting_state": {"r²SCAN+rVV10": {"a_b_c_A": [5.305, 5.103, 5.12], "volume_per_cation_site_A3": 34.65, "by_element": {"La": {"coordination": 6.8, "bond_A": 2.378, "bader_charge_e": 2.15}, "Zr": {"coordination": 6.6, "bond_A": 2.146, "bader_charge_e": 2.69}, "Mo": {"coordination": 5.4, "bond_A": 1.927, "bader_charge_e": 2.84}, "O": {"coordination": 3.2, "bond_A": 2.139, "bader_charge_e": -1.33}}, "mean_anion_shifts_from_fluorite_A": {"tetragonal_along_a": 0.358, "polar_along_c": 0.273, "antipolar_along_c": 0.265}}, "gap_eV": {"r²SCAN+rVV10": 2.26, "HSE06": 3.25}}, "uniform_reversal": {"by the tetragonal structure": {"motion": "The threefold oxygens go back through their fluorite sites, and the same layers end polar.", "barrier_meV_per_formula_unit": {"r²SCAN+rVV10": 21.0, "r²SCAN": 19.6, "PBEsol": 29.2, "LDA": 28.8, "HSE06": 16.4}, "polarisation_uC_per_cm2": {"r²SCAN+rVV10": 50.2, "r²SCAN": 45.2, "PBEsol": 50.9, "LDA": 53.5}, "steepest_slope_as_a_field_there_and_back_MV_per_cm": {"r²SCAN+rVV10": [7.0, 7.9], "r²SCAN": [7.0, 7.4], "PBEsol": [13.7, 10.5], "LDA": [13.8, 12.5]}, "reversed_state's_energy_meV_per_formula_unit": {"r²SCAN+rVV10": -11.1, "r²SCAN": -10.4, "PBEsol": -10.2, "LDA": -10.6}, "r²SCAN+rVV10": {"tetragonal_minimum": "yes", "anions'_mean_travel_against_the_cations_A": 0.552, "effective_charge_of_an_anion_over_that_travel_e": -1.97, "images": {"charge_switched_uC_per_cm2": [0.0, 7.5, 14.5, 22.7, 31.1, 40.8, 49.9, 58.8, 67.3, 74.2, 84.7, 92.9, 100.5], "energy_meV_per_formula_unit": [0.0, 4.6, 14.6, 20.9, 15.3, 0.4, -7.7, 0.0, 12.0, 15.9, 8.2, -5.3, -11.1], "largest_force_left_eV_per_A": 0.05}}, "top": {"r²SCAN+rVV10": {"a_b_c_A": [5.297, 5.128, 5.127], "volume_per_cation_site_A3": 34.82, "by_element": {"La": {"coordination": 7.3, "bond_A": 2.4, "bader_charge_e": 2.16}, "Zr": {"coordination": 6.3, "bond_A": 2.136, "bader_charge_e": 2.69}, "Mo": {"coordination": 4.4, "bond_A": 1.839, "bader_charge_e": 2.84}, "O": {"coordination": 3.0, "bond_A": 2.125, "bader_charge_e": -1.33}}, "mean_anion_shifts_from_fluorite_A": {"tetragonal_along_a": 0.317, "polar_along_c": 0.142, "antipolar_along_c": 0.115}}, "gap_eV": {"r²SCAN+rVV10": 2.57, "HSE06": 3.57}}}, "with the layers changing roles": {"motion": "The spacer layers turn polar as the polar ones turn into spacers. Halfway is the Pbcn structure, or the tetragonal one where the antipolar shift vanishes.", "barrier_meV_per_formula_unit": {"r²SCAN+rVV10": 27.6, "r²SCAN": 26.3, "PBEsol": 26.7, "LDA": 25.7, "HSE06": 24.7}, "polarisation_uC_per_cm2": {"r²SCAN+rVV10": 51.2, "r²SCAN": 46.8, "PBEsol": 51.6, "LDA": 54.2}, "steepest_slope_as_a_field_there_and_back_MV_per_cm": {"r²SCAN+rVV10": [6.0, 6.7], "r²SCAN": [5.7, 5.9], "PBEsol": [5.9, 6.9], "LDA": [7.4, 7.3]}, "reversed_state's_energy_meV_per_formula_unit": {"r²SCAN+rVV10": 4.4, "r²SCAN": 6.4, "PBEsol": 3.9, "LDA": 3.1}, "antipolar_shift_near_halfway_A": {"r²SCAN+rVV10": 0.02, "r²SCAN": 0.01, "PBEsol": 0.01, "LDA": 0.01}, "r²SCAN+rVV10": {"anions'_mean_travel_against_the_cations_A": 0.56, "effective_charge_of_an_anion_over_that_travel_e": -1.97, "images": {"charge_switched_uC_per_cm2": [0.0, 6.3, 8.7, 12.5, 16.4, 20.1, 25.3, 30.3, 38.5, 46.0, 58.6, 68.6, 76.6, 83.6, 90.0, 96.2, 102.3], "energy_meV_per_formula_unit": [0.0, 3.2, 5.8, 10.7, 15.0, 18.2, 19.9, 18.6, 13.1, 7.2, 12.7, 23.2, 27.5, 24.8, 16.7, 8.2, 4.4], "largest_force_left_eV_per_A": 0.07}}, "top": {"r²SCAN+rVV10": {"a_b_c_A": [5.294, 5.129, 5.123], "volume_per_cation_site_A3": 34.77, "by_element": {"La": {"coordination": 7.3, "bond_A": 2.398, "bader_charge_e": 2.15}, "Zr": {"coordination": 6.3, "bond_A": 2.136, "bader_charge_e": 2.69}, "Mo": {"coordination": 4.9, "bond_A": 1.899, "bader_charge_e": 2.85}, "O": {"coordination": 3.1, "bond_A": 2.131, "bader_charge_e": -1.33}}, "mean_anion_shifts_from_fluorite_A": {"tetragonal_along_a": 0.316, "polar_along_c": -0.14, "antipolar_along_c": 0.121}}, "gap_eV": {"r²SCAN+rVV10": 2.39, "HSE06": 3.4}}}, "across the cation planes": {"motion": "The threefold oxygens go on through a plane of cations, by the Pbcm structure. That moves charge the opposite way to the other two routes.", "barrier_meV_per_formula_unit": {"r²SCAN+rVV10": 120.5, "r²SCAN": 135.7, "PBEsol": 123.6, "LDA": 120.4, "HSE06": 152.9}, "polarisation_uC_per_cm2": {"r²SCAN+rVV10": 67.2, "r²SCAN": 70.4, "PBEsol": 67.4, "LDA": 66.8}, "steepest_slope_as_a_field_there_and_back_MV_per_cm": {"r²SCAN+rVV10": [13.4, 13.2], "r²SCAN": [14.2, 14.1], "PBEsol": [14.3, 14.4], "LDA": [14.3, 14.7]}, "reversed_state's_energy_meV_per_formula_unit": {"r²SCAN+rVV10": 4.5, "r²SCAN": 6.5, "PBEsol": 3.9, "LDA": 3.2}, "r²SCAN+rVV10": {"anions'_mean_travel_against_the_cations_A": 0.72, "effective_charge_of_an_anion_over_that_travel_e": -2.02, "images": {"charge_switched_uC_per_cm2": [0.0, 8.3, 18.6, 32.3, 48.7, 67.5, 85.9, 102.0, 115.4, 126.0, 134.4], "energy_meV_per_formula_unit": [0.0, 6.3, 28.0, 66.9, 105.2, 120.3, 107.0, 72.8, 34.8, 11.4, 4.5], "largest_force_left_eV_per_A": 0.05}}, "top": {"r²SCAN+rVV10": {"a_b_c_A": [5.312, 5.029, 5.061], "volume_per_cation_site_A3": 33.8, "by_element": {"La": {"coordination": 6.9, "bond_A": 2.4, "bader_charge_e": 2.14}, "Zr": {"coordination": 6.2, "bond_A": 2.134, "bader_charge_e": 2.67}, "Mo": {"coordination": 5.5, "bond_A": 1.914, "bader_charge_e": 2.83}, "O": {"coordination": 3.0, "bond_A": 2.119, "bader_charge_e": -1.32}}, "mean_anion_shifts_from_fluorite_A": {"tetragonal_along_a": 0.367, "polar_along_c": 0.627, "antipolar_along_c": 0.627}}, "gap_eV": {"r²SCAN+rVV10": 2.23, "HSE06": 3.21}}}}, "easiest_uniform_route": {"r²SCAN+rVV10": "by the tetragonal structure", "r²SCAN": "by the tetragonal structure", "PBEsol": "with the layers changing roles", "HSE06": "by the tetragonal structure"}, "lowest_free_path_found": {"search": "PET-MAD relaxed 14 paths, towards 3 reversed states. The one that was kept, by its r²SCAN+rVV10 top, began as the route by the tetragonal structure, taken as a moving front. It has 2 high summits in PET-MAD, of which r²SCAN+rVV10 refined 1.", "barrier_meV_per_formula_unit": {"r²SCAN+rVV10": 12.3, "r²SCAN": 10.5, "PBEsol": 12.4, "LDA": 13.3, "HSE06": 6.7}, "PET-MAD": {"deepest_well_on_the_way_under_both_polar_states_meV_per_formula_unit": 2}, "r²SCAN+rVV10": {"barrier_eV_per_cell": 0.39, "barrier_over_the_lowest_uniform_one": 0.59, "rows_of_oxygen_at_the_top": {"under a fifth of the way": 5, "on their way": 3, "over four fifths of the way": 0}}, "top": {"r²SCAN+rVV10": {"a_b_c_A": [5.303, 5.124, 5.13], "volume_per_cation_site_A3": 34.85, "by_element": {"La": {"coordination": 7.3, "bond_A": 2.403, "bader_charge_e": 2.16}, "Zr": {"coordination": 6.4, "bond_A": 2.139, "bader_charge_e": 2.69}, "Mo": {"coordination": 4.8, "bond_A": 1.868, "bader_charge_e": 2.85}, "O": {"coordination": 3.1, "bond_A": 2.13, "bader_charge_e": -1.33}}, "mean_anion_shifts_from_fluorite_A": {"tetragonal_along_a": 0.33, "polar_along_c": 0.165, "antipolar_along_c": 0.15}}, "gap_eV": {"r²SCAN+rVV10": 2.67, "HSE06": 3.68}}}, "changes": {"from": "ZrO2, stress-free", "the barrier to uniform reversal by the tetragonal structure, in meV per formula unit": {"r²SCAN+rVV10": -21.2, "r²SCAN": -21.2, "PBEsol": -12.3, "LDA": -10.2, "HSE06": -24.7, "methods_agree_on_the_sign": "yes"}, "the barrier to uniform reversal with the layers changing roles, in meV per formula unit": "Not compared, as the two cases' bands pass by different structures halfway.", "the barrier to uniform reversal across the cation planes, in meV per formula unit": {"r²SCAN+rVV10": -8.6, "r²SCAN": -6.7, "PBEsol": -11.2, "LDA": -10.3, "HSE06": -10.9, "methods_agree_on_the_sign": "yes"}, "the barrier on the lowest free path found, in meV per formula unit": {"r²SCAN+rVV10": -29.9, "r²SCAN": -30.3, "PBEsol": -29.2, "LDA": -25.0, "HSE06": -34.2, "methods_agree_on_the_sign": "yes", "note": "The two paths differ in kind, as only one has its rows in step at its top."}, "the polarisation that reverses by the tetragonal structure, in μC/cm²": {"r²SCAN+rVV10": -3.5, "r²SCAN": -6.5, "PBEsol": -3.6, "LDA": -2.9, "methods_agree_on_the_sign": "yes"}, "the polarisation that reverses across the cation planes, in μC/cm²": {"r²SCAN+rVV10": 0.7, "r²SCAN": 2.6, "PBEsol": 1.2, "LDA": 0.7, "methods_agree_on_the_sign": "yes"}}, "r²SCAN+rVV10_structure_at_the_top_by_the_tetragonal_structure": {"cell_A": [[10.595, 0.0, 0.0], [0.0, 10.257, 0.0], [0.0, 0.0, 10.255]], "fractional_positions": {"La": "0.0052 0.0007 0.0123; 0.5022 0.4954 0.5076", "Zr": "0.0083 0.0038 0.5103; 0.9898 0.2510 0.2612; 0.9953 0.2480 0.7548; 0.0046 0.5047 0.0070; 0.0005 0.5045 0.5161; 0.9920 0.7460 0.2655; 0.9922 0.7435 0.7594; 0.2400 0.0077 0.2576; 0.2431 0.0052 0.7576; 0.2603 0.2449 0.9979; 0.2621 0.2351 0.5085; 0.2436 0.5053 0.7581; 0.2694 0.7521 0.0127; 0.2503 0.7509 0.5152; 0.5089 0.0081 0.0100; 0.5074 0.9956 0.5074; 0.5066 0.2446 0.2605; 0.4933 0.2433 0.7598; 0.5120 0.5130 0.0051; 0.5038 0.7551 0.2542; 0.4888 0.7474 0.7560; 0.7440 0.0095 0.2575; 0.7436 0.0006 0.7579; 0.7601 0.2497 0.0051; 0.7626 0.2440 0.5129; 0.7414 0.5077 0.2554; 0.7416 0.5067 0.7592; 0.7606 0.7505 0.0051; 0.7564 0.7462 0.5056", "Mo": "0.2296 0.4990 0.2613", "O": "0.1498 0.1470 0.1425; 0.1059 0.1407 0.3889; 0.1454 0.1242 0.6321; 0.1223 0.1510 0.8778; 0.0763 0.4012 0.1653; 0.1651 0.3963 0.3928; 0.0947 0.3810 0.6447; 0.1678 0.4007 0.9109; 0.1602 0.6241 0.1522; 0.0974 0.6378 0.3989; 0.1384 0.6293 0.6439; 0.1031 0.6436 0.9005; 0.1070 0.8713 0.1713; 0.1682 0.8995 0.4176; 0.0860 0.8841 0.6585; 0.1768 0.8883 0.9038; 0.3965 0.1411 0.1309; 0.3563 0.0892 0.3922; 0.3960 0.1215 0.6315; 0.3607 0.1102 0.8843; 0.3184 0.3942 0.1602; 0.4008 0.3287 0.3997; 0.3388 0.3613 0.6581; 0.4182 0.3551 0.9160; 0.4107 0.6412 0.1237; 0.3308 0.6017 0.3646; 0.3788 0.6286 0.6387; 0.3556 0.6136 0.8861; 0.3505 0.8823 0.1543; 0.4192 0.8318 0.4200; 0.3369 0.8679 0.6562; 0.4218 0.8546 0.9129; 0.6454 0.1371 0.1326; 0.6054 0.1239 0.3820; 0.6473 0.1273 0.6312; 0.6051 0.1399 0.8864; 0.5718 0.4022 0.1649; 0.6696 0.3717 0.3942; 0.6010 0.3798 0.6752; 0.6715 0.4035 0.9214; 0.6531 0.6336 0.1268; 0.6140 0.6391 0.3718; 0.6463 0.6382 0.6379; 0.6069 0.6413 0.8811; 0.5947 0.8963 0.1580; 0.6636 0.8902 0.4072; 0.5835 0.8915 0.6631; 0.6648 0.9012 0.9147; 0.8834 0.1304 0.1479; 0.8565 0.1117 0.3928; 0.8996 0.1196 0.6361; 0.8511 0.1254 0.8770; 0.8332 0.3683 0.1535; 0.9194 0.3560 0.4131; 0.8441 0.3666 0.6552; 0.9216 0.3565 0.9083; 0.9021 0.6219 0.1398; 0.8532 0.6096 0.3918; 0.8920 0.6173 0.6411; 0.8553 0.6082 0.8928; 0.8424 0.8651 0.1565; 0.9155 0.8568 0.4095; 0.8349 0.8646 0.6489; 0.8983 0.8517 0.8906"}}, "notes_on_the_results": {"doubts": ["On the free path HSE06 has only a point at the r²SCAN+rVV10 top, and is much lower there. Its own top may lie elsewhere on that path and be higher."]}, "run_times": ["tighter r²SCAN+rVV10 relaxations of the phases in our DFT code, 12 runs (96 atoms): 46 to 110 s each on 8 vCPUs (AMD EPYC 9755).", "one route's r²SCAN+rVV10 relaxations and elastic bands in our DFT code, with starts and steps from PET-MAD, 3 runs (96 atoms): 781 to 1,707 s each on 8 vCPUs (AMD EPYC 9755).", "a search for paths with PET-MAD, and its r²SCAN+rVV10 saddles in our DFT code, 2 runs (96 atoms): 902 to 1,514 s each on 16 vCPUs (AMD EPYC 9755, Intel Xeon 6975P-C).", "r²SCAN+rVV10 single points in our DFT code, with a search for lower electronic states and Bader charges (96 atoms): 1,637 s on 8 vCPUs (AMD EPYC 9755).", "the phases, bands and saddle relaxed again in r²SCAN, in our DFT code, with steps from PET-MAD (96 atoms): 2,853 s on 8 vCPUs (AMD EPYC 9755).", "tighter r²SCAN relaxations of the phases in our DFT code (96 atoms): 210 s on 8 vCPUs (AMD EPYC 9755).", "r²SCAN single points in our DFT code, with a search for lower electronic states (96 atoms): 667 s on 8 vCPUs (AMD EPYC 9755).", "the phases, bands and saddle relaxed again in PBEsol, in our DFT code, with steps from PET-MAD (96 atoms): 1,560 s on 8 vCPUs (AMD EPYC 9755).", "tighter PBEsol relaxations of the phases in our DFT code (96 atoms): 155 s on 8 vCPUs (AMD EPYC 9755).", "PBEsol single points in our DFT code, with a search for lower electronic states (96 atoms): 161 s on 8 vCPUs (AMD EPYC 9755).", "the phases, bands and saddle relaxed again in LDA, in our DFT code, with steps from PET-MAD (96 atoms): 1,982 s on 8 vCPUs (AMD EPYC 9755).", "tighter LDA relaxations of the phases in our DFT code (96 atoms): 131 s on 8 vCPUs (AMD EPYC 9755).", "LDA single points in our DFT code, with a search for lower electronic states (96 atoms): 134 s on 8 vCPUs (AMD EPYC 9755).", "HSE06 single points in our DFT code, with a search for lower electronic states (96 atoms): 61 s on one H100.", "r²SCAN+rVV10 single points in our DFT code, with a search for lower electronic states and Berry phases (96 atoms): 2,231 s on 8 vCPUs (AMD EPYC 9755).", "r²SCAN single points in our DFT code, with a search for lower electronic states and Berry phases (96 atoms): 1,863 s on 8 vCPUs (AMD EPYC 9755).", "PBEsol single points in our DFT code, with a search for lower electronic states and Berry phases (96 atoms): 603 s on 8 vCPUs (AMD EPYC 9755).", "LDA single points in our DFT code, with a search for lower electronic states and Berry phases (96 atoms): 607 s on 8 vCPUs (AMD EPYC 9755).", "r²SCAN+rVV10 single points in our DFT code, with a search for lower electronic states, 2 runs (96 atoms): 184 to 197 s each on 8 vCPUs (AMD EPYC 9755)."]}